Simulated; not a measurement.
{"formula": "Sc3Co2Ru", "space_group": "P4/mmm", "property": "plasma frequency and Fermi velocity", "method": {"name": "r²SCAN", "program": "The DFT code and BoltzTraP2 26.3.1", "known_error": "In our tests on 28 metals, its plasma frequencies missed the measured ones by 13% in the median and were mostly too high, most of all in the magnets Fe and FeSn, at 1.7 and 2.6 times the measured."}, "notes": ["BoltzTraP2 interpolated the bands from 306 irreducible k-points. The sums over the Fermi surface are at 300 K, without spin–orbit coupling. The plasma frequency is Drude's, unscreened. All electrons are taken to have one mean free path λ, which isn't calculated. Correlations that make electrons heavier are left out.", "These are the figures of the magnetic order that is given, and can change much with that order.", "The remaining notes are on the crystal's structure and ground state.", "r²SCAN puts the magnetic metals Cr, Fe and Co too low in energy beside many of their compounds, so one that has been made can seem unstable, most of all where that element is among its competing phases.", "r²SCAN can give a metal moments that are too large, or that the real one lacks, and can choose the wrong order."], "values": {"plasma_frequency_eV": 3.54, "rms_fermi_velocity_1e5_m_per_s": 4.33, "resistivity_times_mean_free_path_1e-16_ohm_m2": 18.7, "lowest_plasma_frequency_eV": 2.6, "highest_plasma_frequency_eV": 3.93, "resistivity_times_mean_free_path_along_best_axis_1e-16_ohm_m2": 15.7, "resistivity_times_mean_free_path_along_worst_axis_1e-16_ohm_m2": 30.2}, "structure": {"cell": {"a": 3.182, "c": 9.357}, "sites": [["Sc", "1a", 0, 0, 0], ["Sc", "2g", 0, 0, 0.3315], ["Co", "2h", 0.5, 0.5, 0.1625], ["Ru", "1d", 0.5, 0.5, 0.5]], "relaxed_in": "r²SCAN", "starting_structure": "a calculated one from the Alexandria database"}, "ground_state": {"method": "r²SCAN", "program": "dft", "energy_above_hull_meV_per_atom": 9, "magnetic_order": "antiferromagnetic"}, "notes_on_the_results": {"notes": ["The plasma frequency is 3.93 eV in the ab plane and 2.60 along c, with a root mean square of 3.54. On their own k-mesh, these sums have 0.40 states per eV and atom at the Fermi level.", "The resistivity times λ is 15.7 × 10⁻¹⁶ Ω m² in the ab plane and 30.2 along c, with a harmonic mean of 18.7."]}, "run_times": {"this_property": ["r²SCAN single point with band energies, 5 runs (12 atoms, 484 k-points, spin-polarised): from 26 s (bands at 135 k-points) to 47 s (bands at 320 k-points) on 16 vCPUs (AMD EPYC), summing to 3.0 min.", "BoltzTraP2, band interpolation and Boltzmann transport, 3 runs (12 atoms, 16 bands): from 7 s (63 irreducible k-points) to 12 s (306 irreducible k-points) on 4 vCPUs (AMD EPYC), summing to 29 s.", "Together these used 50 vCPU-minutes."]}}